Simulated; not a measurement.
{"subject": "Diffusion of one Ta adatom at a B step (with a triangular microfacet) of Pt(111)", "series": ["Adatoms at a B step (with a triangular microfacet) of Pt(111), in which the adatom changes", "Ta adatoms at a B step (with a triangular microfacet) of metals' close-packed faces, in which the substrate's metal changes"], "substrate": "The cell has Pt₉₆ and one adatom, in 11.08 × 13.00 Å at 90°, and is 25.1 Å high. It was cut from the fcc crystal (a = 3.918 Å in PBEsol), with close-packed rows along x, and its lowest 48 atoms are held. The slab is the vicinal (3 3 2) face, whose straight steps have no kinks and lie only five or six rows apart. The clean slab was relaxed in each semilocal method, also from one random shake, which found nothing lower by over 0.02 eV. No other reconstruction was tried, whatever the real face does.", "method": {"PBEsol": "Plane-wave PAW in the DFT code, with a cutoff of 420 eV (the middle of a smooth one), 3 × 3 k-points centred on Γ, Gaussian smearing of 0.15 eV extrapolated to zero, and a dipole correction. Sites and saddles were run without spin, unless a test of each found a lower magnetic state. Each site and saddle is converged to 0.03 eV/Å on DFT's own forces, and each saddle's DFT curvature along its path is negative or nearly zero, unless a doubt says otherwise. Forces had an SCF tolerance of 1e-6 eV an atom, which is looser than the default. Each energy had the default, and the program's search for lower electronic states. In a magnetic slab that search keeps the order of the slab's moments.", "r²SCAN+rVV10": "Converged in the same way at its own lattice constant (+0.2%), with a cutoff of 570 eV. Its points began at PBEsol's, and it had no search of its own for other sites or paths.", "RPBE": "Converged in the same way at its own lattice constant (+1.9%), with a cutoff of 420 eV. PBEsol's points didn't give its barriers, so it had a search of its own, from those paths.", "search": "The learned potential PET-MAD-S v1.6.0 and then PET-OMAD-S v1.0.0, corrected to this case's 40 PBEsol points, proposed the structures. From 18 unlike places it found 5 sites and traced 4 paths between sites, and 2 exchanges with one surface atom, of which DFT followed the lowest if it came within about 0.6 eV of the hops. Every energy here is DFT's, but which sites a saddle joins, and the stability of each point in other directions, rest on that corrected potential.", "left_out": "The energies have no zero-point or thermal part, and no spin–orbit coupling. The cell is neutral, and the surface has no defects but those named."}, "known_errors": ["Against 5 measured barriers along steps, r²SCAN+rVV10's median error is 35% (0.27 eV), and against 10 measured Ehrlich–Schwoebel barriers it is 0.15 eV (120% of their mean size), with 0.68 eV the worst. PBEsol's are 39% and 136%, and RPBE's 30% and 98%. Always guessing the median measured value would err by 18% and 0.05 eV (44%), so both miss our marks. It was noticed afterwards that one measured descent probably counts from a trap at the step's brink. Counted so, r²SCAN+rVV10's median error falls to 0.10 eV (85%), which still misses. Real steps have kinks, at which descent can be easier. On flat faces, mostly of metals, r²SCAN+rVV10's barriers have a median error of 26% against 87 measurements, which misses our mark of 20%.", "Against 26 measured adsorption energies of metal atoms, nearly all on metals, r²SCAN+rVV10's median error is 26% (0.53 eV; always guessing the measured median gives 15%), and it binds too strongly in 21. That misses our mark of 10%.", "A harder search from other starts, begun on another potential, was made for 7 random cases of this sort (1 slower one had not ended, and may do worse). It changed none of 27 barriers by over 0.03 eV, and 1 more had a value in only one of the searches. Rearranged structures are only met by chance, and it met one over 0.1 eV below the usual search's lowest in none of those cases.", "In 4 random cases at steps, one more layer with a finer k-mesh and more vacuum changed barriers by a mean of 0.02 eV (4% of their mean size) and at most 0.05 eV, and adsorption energies by a mean of 0.01 eV (1% or less of their mean size) and at most 0.01 eV. It changed one case's Ehrlich–Schwoebel barriers by more, from +0.09 to -0.06 eV by a hop, and from -0.07 to -0.16 by exchange. Wider terraces weren't tried. "], "meanings": "An adsorption energy is from the clean slab and the free atom, and is negative where the atom binds. The terrace's hop runs along the step, between the first and second rows behind the edge's own. A barrier for descending counts from the lowest site at the brink, or from the terrace's if the brink has none. An Ehrlich–Schwoebel barrier is the descent's saddle less that of the terrace's hop. In an exchange the adatom takes the place of an atom of the edge, and pushes it out to the step's foot. Exchange on the terrace and along the foot isn't covered, though on some (100) faces it is the terrace's easier move.", "doubts": ["Some of these results are doubtful; see the notes after them."], "energies_eV": {"barrier for hopping on the terrace": {"RPBE": 0.174}, "barrier for hopping along the step's foot": {"PBEsol": 0.665, "r²SCAN+rVV10": 0.608, "RPBE": 0.455}, "barrier for descending by a hop": {"PBEsol": 1.098, "r²SCAN+rVV10": 1.18, "RPBE": 0.849}, "Ehrlich–Schwoebel barrier, by a hop": {"PBEsol": 1.108, "r²SCAN+rVV10": 1.255, "RPBE": 0.892}, "barrier for descending by exchange": {"PBEsol": 0.085, "r²SCAN+rVV10": 0.078, "RPBE": 0.087}, "Ehrlich–Schwoebel barrier, by exchange": {"PBEsol": 0.095, "r²SCAN+rVV10": 0.152, "RPBE": 0.129}, "energy at the step's foot, from the terrace": {"PBEsol": -1.414, "RPBE": -1.151}, "adsorption energy at the step's foot": {"PBEsol": -10.042, "r²SCAN+rVV10": -9.557, "RPBE": -8.472}, "adsorption energy in the rearranged structure": {"PBEsol": -10.719}}, "agreement_between_methods": ["The barrier for hopping along the step's foot spans 0.210 eV among these 3 methods, or 36% of their mean size.", "The adsorption energy at the step's foot spans 1.570 eV among these 3 methods, or 17% of their mean size.", "Of descent by a hop and descent by exchange, descent by exchange is lower in PBEsol, r²SCAN+rVV10 and RPBE.", "They agree on the sign of each energy that more than one of them gives."], "rates_per_second": {"about": "At 25, 100, 250 and 400 °C, for crossing one copy of that saddle from the site that its barrier counts from, by transition-state theory with no tunnelling or recrossing. Every method takes PBEsol's prefactors, which treat the adatom alone, on a held slab, as a quantum harmonic oscillator. The prefactors haven't been checked against measurements, and an error of 0.1 eV in a barrier changes a rate 49-fold at 25 °C and 5.6-fold at 400 °C.", "hopping on the terrace": {"prefactor": "3.3e12, 3.3e12, 3.2e12, 3.2e12 (from vibrations of 3.5, 4.0 and 5.8 THz at the site, and 4.4 and 5.8 THz across the saddle)", "note": "The barrier is under 3 kT from 400 °C in r²SCAN+rVV10 and RPBE. The motion is then no longer by separate hops, and the rate is only a scale.", "PBEsol": "2.6e9, 1.1e10, 5.6e10, 1.4e11", "r²SCAN+rVV10": "4.4e9, 1.6e10, 7.5e10, 1.7e11", "RPBE": "3.7e9, 1.5e10, 6.8e10, 1.6e11", "fastest_over_slowest": "1.7, 1.5, 1.3, 1.3"}, "hopping along the step's foot": {"prefactor": "2.1e12, 2.1e12, 2.1e12, 2.1e12 (from vibrations of 2.6, 3.4 and 5.0 THz at the site, and 4.2 and 5.0 THz across the saddle)", "PBEsol": "1.2e1, 2.2e3, 8.3e5, 2.2e7", "r²SCAN+rVV10": "1.1e2, 1.3e4, 2.9e6, 5.9e7", "RPBE": "4.3e4, 1.5e6, 8.7e7, 8.3e8", "fastest_over_slowest": "3.5e3, 6.9e2, 1.1e2, 37"}, "descending by a hop": {"prefactor": "2.8e12, 2.8e12, 2.8e12, 2.8e12 (from vibrations of 3.6, 3.9 and 5.5 THz at the site, and 5.2 and 5.3 THz across the saddle)", "PBEsol": "7.8e-7, 4.2e-3, 7.5e1, 1.7e4", "r²SCAN+rVV10": "3.2e-8, 3.3e-4, 1.2e1, 4.1e3", "RPBE": "1.3e-2, 9.6e0, 1.9e4, 1.2e6", "fastest_over_slowest": "3.9e5, 3.0e4, 1.5e3, 3.0e2"}, "descending by exchange": {"prefactor": "3.3e12, 3.3e12, 3.2e12, 3.2e12 (assumed to be that for hopping on the terrace, so these rates may be tenfold off or more)", "note": "The barrier is under 3 kT from 100 °C in PBEsol, r²SCAN+rVV10 and RPBE. The motion is then no longer by separate hops, and the rate is only a scale.", "PBEsol": "1.2e11, 2.3e11, 4.9e11, 7.5e11", "r²SCAN+rVV10": "1.6e11, 2.9e11, 5.8e11, 8.5e11", "RPBE": "1.1e11, 2.2e11, 4.7e11, 7.2e11", "fastest_over_slowest": "1.4, 1.3, 1.2, 1.2"}}, "sites_and_saddles_in_PBEsol": {"terrace site": {"nearest_neighbours_A": "2 Pt at 2.35, 1 Pt at 2.37", "distance_beyond_the_edge's_row_A": -2.97, "height_over_the_edge's_row_A": 1.87, "most_displaced_atom_of_the_slab": "Pt, by 0.28 Å", "adatom's_Bader_charge_e": 1.33, "adatom's_Hirshfeld_moment_muB": 0.0, "change_in_the_work_function_eV": -0.89, "atoms_around_the_adatom_A": "Ta 0.00 0.00 0.00; Pt 1.57 1.04 -1.40; Pt -1.57 1.03 -1.40; Pt 0.00 -1.48 -1.85; Pt 0.00 3.24 -1.31; Pt 2.81 -1.34 -1.96; Pt -2.81 -1.34 -1.96"}, "saddle on the terrace": {"nearest_neighbours_A": "1 Pt at 2.32, 1 Pt at 2.34, 1 Pt at 2.52", "distance_beyond_the_edge's_row_A": -3.31, "height_over_the_edge's_row_A": 1.79, "most_displaced_atom_of_the_slab": "Pt, by 0.37 Å", "adatom's_Bader_charge_e": 1.36, "adatom's_Hirshfeld_moment_muB": 0.0, "change_in_the_work_function_eV": -0.82, "adatom's_rough_share_of_the_motion_along_the_path": 0.69, "atoms_around_the_adatom_A": "Ta 0.00 0.00 0.00; Pt 1.02 1.56 -1.39; Pt -0.74 -1.18 -1.89; Pt -1.92 1.19 -1.11; Pt 2.08 -0.98 -1.61; Pt -0.62 3.63 -1.19; Pt 0.78 0.24 -3.87; Pt -3.45 -1.04 -1.84; Pt 0.77 -3.34 -2.25; Pt 3.65 1.32 -1.44"}, "site at the brink": {"energy_over_the_terrace_site_eV": 0.193, "nearest_neighbours_A": "2 Pt at 2.36, 1 Pt at 2.37", "distance_beyond_the_edge's_row_A": -0.54, "height_over_the_edge's_row_A": 1.7, "most_displaced_atom_of_the_slab": "Pt, by 0.34 Å", "adatom's_Bader_charge_e": 1.29, "adatom's_Hirshfeld_moment_muB": 0.0, "change_in_the_work_function_eV": -0.78, "atoms_around_the_adatom_A": "Ta 0.00 0.00 0.00; Pt 1.62 0.99 -1.39; Pt -1.62 1.00 -1.39; Pt 0.00 -1.60 -1.74; Pt -2.77 -1.45 -1.83; Pt 2.78 -1.45 -1.83; Pt 0.00 2.30 -3.22; Pt -1.37 -0.08 -3.90; Pt 1.37 -0.08 -3.90"}, "saddle of the descent by a hop": {"energy_over_the_terrace_site_eV": 1.291, "nearest_neighbours_A": "2 Pt at 2.28", "distance_beyond_the_edge's_row_A": 0.78, "height_over_the_edge's_row_A": 1.35, "most_displaced_atom_of_the_slab": "Pt, by 0.32 Å", "adatom's_Bader_charge_e": 1.15, "adatom's_Hirshfeld_moment_muB": 0.0, "change_in_the_work_function_eV": -0.8, "adatom's_rough_share_of_the_motion_along_the_path": 0.85, "atoms_around_the_adatom_A": "Ta 0.00 0.00 0.00; Pt 1.70 -0.52 -1.43; Pt -1.71 -0.52 -1.43; Pt 0.00 0.99 -2.93; Pt 0.00 -2.68 -1.64; Pt 1.38 -1.44 -3.87; Pt -1.38 -1.44 -3.87; Pt 2.84 -2.85 -1.73; Pt -2.84 -2.85 -1.73"}, "saddle of the descent by exchange": {"energy_over_the_terrace_site_eV": 0.278, "nearest_neighbours_A": "1 Pt at 2.32, 1 Pt at 2.35, 1 Pt at 2.45", "distance_beyond_the_edge's_row_A": -0.71, "height_over_the_edge's_row_A": 1.68, "most_displaced_atom_of_the_slab": "Pt, by 0.54 Å", "adatom's_Bader_charge_e": 1.31, "adatom's_Hirshfeld_moment_muB": 0.0, "change_in_the_work_function_eV": -0.77, "adatom's_rough_share_of_the_motion_along_the_path": 0.54, "atoms_around_the_adatom_A": "Ta 0.00 0.00 0.00; Pt -1.24 1.42 -1.36; Pt 0.54 -1.44 -1.78; Pt 1.84 0.95 -1.29; Pt -2.24 -1.20 -1.67; Pt -0.92 0.09 -3.81; Pt 3.28 -1.33 -1.80; Pt 0.43 2.48 -3.24"}, "site at the step's foot": {"energy_over_the_terrace_site_eV": -1.414, "nearest_neighbours_A": "1 Pt at 2.48, 2 Pt at 2.54, 2 Pt at 2.55", "distance_beyond_the_edge's_row_A": 2.39, "height_over_the_edge's_row_A": -0.05, "most_displaced_atom_of_the_slab": "Pt, by 0.26 Å", "adatom's_Bader_charge_e": 1.49, "adatom's_Hirshfeld_moment_muB": 0.0, "change_in_the_work_function_eV": -0.35, "atoms_around_the_adatom_A": "Ta 0.00 0.00 0.00; Pt 0.00 -0.86 -2.33; Pt -1.40 1.46 -1.53; Pt 1.40 1.46 -1.53; Pt -1.40 -2.11 -0.29; Pt 1.40 -2.11 -0.29; Pt -2.81 -0.79 -2.17; Pt 2.81 -0.79 -2.17; Pt 0.00 3.82 -1.37"}, "saddle along the step's foot": {"energy_over_the_terrace_site_eV": -0.749, "nearest_neighbours_A": "1 Pt at 2.37, 2 Pt at 2.45, 1 Pt at 2.53", "distance_beyond_the_edge's_row_A": 1.73, "height_over_the_edge's_row_A": -0.2, "most_displaced_atom_of_the_slab": "Pt, by 1.03 Å, with its neighbours 1 Ta at 2.37 Å", "adatom's_Bader_charge_e": 1.56, "adatom's_Hirshfeld_moment_muB": 0.0, "change_in_the_work_function_eV": -0.2, "adatom's_rough_share_of_the_motion_along_the_path": 0.5, "atoms_around_the_adatom_A": "Ta 0.00 0.00 0.00; Pt 0.00 -2.24 0.79; Pt -1.46 -0.28 -1.95; Pt 1.46 -0.28 -1.95; Pt 0.00 2.12 -1.38; Pt -2.67 -1.70 0.00; Pt 2.67 -1.70 0.00; Pt 0.00 -2.63 -2.37; Pt -2.79 2.10 -1.54; Pt 2.79 2.10 -1.54; Pt 0.00 0.87 -4.04"}, "rearranged structure": {"energy_over_the_terrace_site_eV": -2.091, "nearest_neighbours_A": "1 Pt at 2.52, 1 Pt at 2.57, 1 Pt at 2.61, 3 Pt at 2.71, 1 Pt at 2.75, 1 Pt at 2.79", "distance_beyond_the_edge's_row_A": 0.16, "height_over_the_edge's_row_A": -0.03, "most_displaced_atom_of_the_slab": "Pt, by 2.65 Å, with its neighbours 1 Ta at 2.52, 1 Pt at 2.60 Å", "adatom's_Bader_charge_e": 1.66, "adatom's_Hirshfeld_moment_muB": 0.0, "change_in_the_work_function_eV": -0.14, "atoms_around_the_adatom_A": "Ta 0.00 0.00 0.00; Pt -1.26 2.11 0.54; Pt 0.00 -1.08 -2.33; Pt 1.37 1.37 -1.75; Pt -1.40 1.28 -1.93; Pt 2.71 -0.11 0.05; Pt -1.36 -2.33 -0.25; Pt 1.36 -2.38 -0.24; Pt -2.79 -0.08 0.08; Pt 2.76 -1.08 -2.40; Pt -2.82 -1.10 -2.39; Pt -0.01 3.68 -1.27"}}, "clean_surface": {"work_function_eV": {"PBEsol": 5.6, "r²SCAN+rVV10": 5.59, "RPBE": 5.34}, "largest_Hirshfeld_moment_of_an_atom_muB": {"PBEsol": 0.0, "r²SCAN+rVV10": 0.35, "RPBE": 0.0}}, "free_atom": {"moment_muB": {"PBEsol": 3.0, "r²SCAN+rVV10": 3.0, "RPBE": 3.0}}, "notes_on_the_results": {"doubts": ["The search met a structure in which the atom has gone beneath the surface, or displaced or reacted with its atoms, and which is 0.68 eV lower in PBEsol and 0.81 eV lower in RPBE. So any barriers are those of a metastable adatom. In PBEsol that structure is the exchange's end.", "The separate search in RPBE gave a lower barrier for descending by a hop. Its saddle isn't quite PBEsol's, so the difference may be a missed path's, and not the functional's.", "For the site at the brink, saddle of the descent by exchange and clean slab, the program warned in RPBE that it couldn't rule out a lower magnetic state.", "The clean slab is magnetic in r²SCAN+rVV10 (up to 0.35 μB on an atom), but not in PBEsol and RPBE. That magnetism may be an error of the functional, which its values then carry."]}, "run_times": ["r²SCAN+rVV10 relaxation of a bulk metal in the DFT code (1 atoms): 10 s on 8 vCPUs (AMD EPYC).", "r²SCAN+rVV10 relaxation of a clean slab (96 atoms): 3,255 s on 16 vCPUs (AMD EPYC).", "PBEsol relaxation of a bulk metal in the DFT code (1 atoms): 7 s on 8 vCPUs (AMD EPYC).", "PBEsol relaxation of a clean slab, 2 runs (96 atoms): 137 to 415 s each on 16 vCPUs (AMD EPYC).", "search for sites and paths on the learned potential PET-MAD-S v1.6.0 (97 atoms): 874 s on 8 vCPUs (AMD EPYC).", "PBEsol single points that steer the search in the DFT code, 7 runs (97 atoms): 105 to 853 s each on 16 vCPUs (AMD EPYC, Intel Xeon).", "search for sites and paths on the learned potential PET-OMAD-S v1.0.0, corrected to the DFT points so far, 9 runs (97 atoms): 157 to 1,108 s each on 8 vCPUs (AMD EPYC, Intel Xeon).", "PBEsol points that settle a minimum, and its search for lower states, in the DFT code, 6 runs (97 atoms): 460 to 1,404 s each on 16 vCPUs (AMD EPYC, Intel Xeon).", "PBEsol points that settle a saddle, and its search for lower states, in the DFT code, 4 runs (97 atoms): 548 to 778 s each on 16 vCPUs (AMD EPYC, Intel Xeon).", "PBEsol single point of a clean slab, with the search for lower states, in the DFT code (96 atoms): 382 s on 16 vCPUs (AMD EPYC).", "PBEsol states of a free atom in the DFT code (1 atoms): 16 s on 8 vCPUs (AMD EPYC).", "PBEsol single points for the adatom's vibrations in the DFT code, 6 runs (97 atoms): 241 to 399 s each on 16 vCPUs (AMD EPYC, Intel Xeon).", "r²SCAN+rVV10 single point of a clean slab, with the search for lower states, in the DFT code (96 atoms): 2,962 s on 16 vCPUs (AMD EPYC).", "r²SCAN+rVV10 states of a free atom in the DFT code (1 atoms): 64 s on 8 vCPUs (AMD EPYC).", "r²SCAN+rVV10 points that settle a minimum, and its search for lower states, in the DFT code, 3 runs (97 atoms): 932 to 1,309 s each on 32 vCPUs (AMD EPYC).", "r²SCAN+rVV10 points that settle a saddle, and its search for lower states, in the DFT code, 4 runs (97 atoms): 958 to 2,603 s each on 32 vCPUs (AMD EPYC, Intel Xeon).", "RPBE relaxation of a bulk metal in the DFT code (1 atoms): 8 s on 8 vCPUs (AMD EPYC).", "RPBE relaxation of a clean slab, 2 runs (96 atoms): 187 to 917 s each on 16 vCPUs (AMD EPYC).", "RPBE single point of a clean slab, with the search for lower states, in the DFT code (96 atoms): 1,098 s on 16 vCPUs (AMD EPYC).", "RPBE states of a free atom in the DFT code (1 atoms): 17 s on 8 vCPUs (AMD EPYC).", "RPBE points that settle a minimum, and its search for lower states, in the DFT code, 6 runs (97 atoms): 469 to 3,195 s each on 16 vCPUs (AMD EPYC, Intel Xeon).", "RPBE points that settle a saddle, and its search for lower states, in the DFT code, 8 runs (97 atoms): 187 to 1,320 s each on 16 vCPUs (AMD EPYC, Intel Xeon).", "RPBE single points that steer the search in the DFT code, 3 runs (97 atoms): 103 to 401 s each on 16 vCPUs (AMD EPYC, AMD EPYC 9755, Intel Xeon)."]}